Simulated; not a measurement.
{"series": "on bare β-Si₃N₄(0001): AlL₃ dissociates at its bond to L", "what_changes": "the ligand L", "about": "These values are gathered from the members' own records, and the series may have further members that aren't given here. A pair of members is compared in the methods that have both. The methods disagree on it if two put it in opposite orders, each by more than any stated margin, and it's otherwise too close to tell if one is within that margin. Signs are counted likewise. A percentage is null where the mean size is within the margin. Agreement between methods doesn't show that they're right.", "quantities": [{"quantity": "the adsorption energy, in eV", "methods_and_checks": ["Plane-wave PAW DFT on slabs in VASP 6.6.1, with no zero-point terms. A learned potential proposed the structures, r²SCAN+rVV10 converged them, and any other method is a single point on those. This sort of step missed our check against measurements. Against 2 measured activation energies of water's and methanol's sticking on Si(001), with zero-point terms added, r²SCAN+rVV10 was off by 0.45 eV on average (123% of their mean size), and too low in each. On the same structures the error was 0.27 eV (74%) in HSE06-D3(BJ), 0.33 eV (92%) in rev-vdW-DF2, 0.15 eV (40%) in RPBE. An apparent activation energy of sticking is only a rough measure of the saddle's energy from the gas. No precursor was checked. These checks, and any counts of repeated searches, are from calculations in our DFT code, another code. On our DFT code's structures for 81 cases, VASP's barriers and energies differed from that code's by a mean 0.016 eV in r²SCAN+rVV10 (1.4% of their mean size), by 0.009 eV or less in HSE06-D3(BJ) and RPBE (under 1%), and by 0.031 eV in rev-vdW-DF2 (3%). In the 38 quickest of 64 cases that were repeated whole, r²SCAN+rVV10's values differed by a median 0.013 eV (1%). But three of those searches ended with another path or site, and had values up to fourfold, or 1.5 eV, apart. RPBE has no dispersion term, so can put a state that dispersion binds, as it does a large adsorbed molecule, far too high. The methods' agreement is therefore also counted without it."], "members": [{"member": "Cl (monomer)", "note": "Its own record lists a doubt.", "r²SCAN+rVV10": -4.25, "HSE06-D3(BJ)": -4.52, "rev-vdW-DF2": -3.91, "RPBE": -2.68}, {"member": "Me (monomer)", "note": "Its own record lists a doubt.", "r²SCAN+rVV10": -3.05, "HSE06-D3(BJ)": -3.19, "rev-vdW-DF2": -2.71, "RPBE": -1.4}], "agreement": {"margin": 0.03, "all methods but RPBE": {"on_each_member's_sign": {"agree": 2, "disagree": 0}, "on_each_pair's_order": {"agree": 1, "disagree": 0}}, "all methods": {"on_each_member's_sign": {"agree": 2, "disagree": 0}, "on_each_pair's_order": {"agree": 1, "disagree": 0}}, "HSE06-D3(BJ) against r²SCAN+rVV10": {"on_each_member's_sign": {"agree": 2, "disagree": 0}, "on_each_pair's_order": {"agree": 1, "disagree": 0}, "mean_difference": -0.205, "mean_absolute_difference_as_percent_of_the_mean_size": 5.6, "mean_absolute_difference_in_changes_between_members_as_percent_of_their_mean_size": 10.8}, "rev-vdW-DF2 against r²SCAN+rVV10": {"on_each_member's_sign": {"agree": 2, "disagree": 0}, "on_each_pair's_order": {"agree": 1, "disagree": 0}, "mean_difference": 0.34, "mean_absolute_difference_as_percent_of_the_mean_size": 9.3, "mean_absolute_difference_in_changes_between_members_as_percent_of_their_mean_size": 0.0}, "RPBE against r²SCAN+rVV10": {"on_each_member's_sign": {"agree": 2, "disagree": 0}, "on_each_pair's_order": {"agree": 1, "disagree": 0}, "mean_difference": 1.61, "mean_absolute_difference_as_percent_of_the_mean_size": 44.1, "mean_absolute_difference_in_changes_between_members_as_percent_of_their_mean_size": 6.7}}}]}